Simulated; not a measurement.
{"formula": "K2HgTeSe", "space_group": "P2_1/m", "property": "spin–orbit splittings at the band edges", "method": {"name": "r²SCAN with spin–orbit coupling", "program": "dft", "known_error": "In our tests on 11 semiconductors with no atom heavier than tellurium, r²SCAN's split-off energies were typically 5% under the measured ones (in Carrier and Wei, arXiv:cond-mat/0403409), while its gaps are usually too narrow, and its spin splittings have had only one test against measurement (Sakano et al., arXiv:1205.3005)."}, "notes": ["The bands, and so the gap, were made self-consistent with spin–orbit coupling, with no atom moved.", "The crystal has an inversion, which with time reversal keeps every level twofold, so no band's spins are split.", "Coordinates of k are in the reciprocal axes of the conventional cell.", "The remaining notes are on the crystal's structure and ground state.", "Without spin–orbit coupling, a narrow gap in r²SCAN+rVV10 of a compound of Sb, Te, Hg or Tl can be too wide as well as too narrow."], "caution": "The crystal's structure or ground state is in some doubt; see the notes after the results.", "values": {"r²SCAN_gap_without_the_coupling_eV": 1.07, "r²SCAN_gap_with_the_coupling_eV": 1.0, "valence_top_at": "Γ", "conduction_bottom_at": "zone-boundary point k = (0.5, 0, 0)", "valence_spin_splitting_meV": 0, "valence_spin_splitting_coefficient_α_eV_Å": 0, "conduction_spin_splitting_meV": 0, "conduction_spin_splitting_coefficient_α_eV_Å": 0}, "structure": {"cell": {"a": 7.61, "b": 4.69, "c": 9.847, "beta": 98.06}, "sites": [["K", "2e", 0.1518, 0.25, 0.3553], ["K", "2e", 0.2329, 0.25, 0.9232], ["Hg", "2e", 0.5169, 0.25, 0.6807], ["Te", "2e", 0.6938, 0.25, 0.3788], ["Se", "2e", 0.7943, 0.25, 0.8588]], "relaxed_in": "r²SCAN+rVV10", "starting_structure": "a calculated one from the Alexandria database"}, "ground_state": {"method": "r²SCAN+rVV10", "program": "dft", "energy_above_hull_meV_per_atom": 21, "magnetic_order": "none"}, "notes_on_the_results": {"notes": ["Without the coupling, neither edge is a threefold level that lies clear of the other bands, so no split-off energy is given.", "The remaining notes are on the crystal's structure and ground state.", "The crystal's relaxation moved far from the starting structure."]}, "run_times": {"this_property": ["r²SCAN single point, 2 runs (10 atoms): 13 s (24 k-points) and 33 s (120 k-points) on 4 vCPUs (Intel Xeon).", "r²SCAN single point with band energies (10 atoms, 24 k-points, bands at 88 k-points): 20 s on 16 vCPUs (Intel Xeon).", "r²SCAN single point with band energies (10 atoms, 24 k-points, bands at 39 k-points): 30 s on 4 vCPUs (Intel Xeon).", "r²SCAN+SOC single point with band energies (10 atoms, 24 k-points, with a search for the band edges over many further k-points): 48 s on 16 vCPUs (Intel Xeon).", "Together these used 23 vCPU-minutes."]}}